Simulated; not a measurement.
{"fragment": "SiHN(C(CH3)(NCH3))(CH3)", "formula": "SiC4H10N2", "face": "CsCl-type RuSi(110)", "about": "Part of a network of reactions for the thermal atomic layer deposition of RuSi on itself. The slab was cut from the crystal at rev-vdW-DF2's lattice (a = 2.931 Å), and is 6.3 Å thick, with its lowest 50% of atoms held and Ru and Si outermost. In rev-vdW-DF2 it had the lowest surface energy of 8 endings of 5 low-index faces that aren't polar, each in its smallest cell, at chemical potentials midway between those of the film's equilibria with its two neighbouring solids. In rev-vdW-DF2's tests of this slab with Cl, CO and an adatom, a finer k-mesh than the energies' moved an energy of adsorption by up to 0.03 eV (1.5%), a wider cell (where the site was the same) by 0.02 eV (1.1%), and more held layers by 0.04 eV (2.2%), where the percentages are of those energies' mean size. The film is taken to be this form of the crystal, though it may grow in another, or be amorphous.", "method": "Plane-wave PAW DFT. rev-vdW-DF2 made the structures and vibrations, from starts that learned potentials proposed, and r²SCAN+rVV10, optB88-vdW and RPBE are single points on those structures. optB88-vdW is close kin to rev-vdW-DF2, so their agreement shows little, and RPBE has no dispersion, so it binds large fragments too weakly. A star marks what is adsorbed. Each fragment is alone in its cell on a clean face, where a film that grows is crowded and rough. Energies are electronic, with no zero-point energy unless they say so. The slab is Ru32Si32, with its lowest 32 atoms held, in a cell of 0.97 nm² by 25 Å, with a dipole correction. Its k-mesh is 2×2 shifted for structures and 3×3 for energies, which are extrapolated from a Gaussian smearing of 0.2 eV. Each energy had a search for lower electronic states. rev-vdW-DF2's also tested for a magnet, and the other methods have spin only where it found one. Free molecules and solids were relaxed in rev-vdW-DF2 too, in cells and meshes of their own, and each method has one cutoff for them and the slab. Atoms count as bonded within 1.22 times the sum of their covalent radii plus 0.1 Å, and hollows of different stacking aren't told apart. Wavenumbers are with the slab held still, so by the reduced mass the stretch of a bond to one of its atoms is too low, by up to about half where that atom is much the lighter.", "search": "The learned potential PET-MAD relaxed 112 starts, which were made by docking it at random sites. It then tried 96 changes to the lowest. Another learned potential relaxed 144 more starts. DFT relaxed 5 of the proposed structures.", "known_errors": ["Against 9 binding energies of H, O and small molecules on Ru, Rh and Ir, derived from measurements, the mean absolute error was 0.33 eV (29% of the mean size) in rev-vdW-DF2, 0.49 (43%) in r²SCAN+rVV10, 0.33 (29%) in optB88-vdW and 0.29 (25%) in RPBE. In rev-vdW-DF2, all of them were too strong. RPBE's error is mostly that of NH₃ and two alkanes, which it binds too weakly or not at all. In rev-vdW-DF2, 7 differences between them of over 0.2 eV (0.61 on average) were 25% off, and 100% had the right sign. So rev-vdW-DF2 missed our pass mark (0.2 eV and 25%, with differences under 50% off and 85% right in sign). Trends between faces are barely tested. No measured case had a halogen, a precursor or a large ligand, or was on Mo or a compound.", "A random 75 early fragments were searched again, about three times as hard and from another seed. In rev-vdW-DF2 that found a state over 0.1 eV lower (3% of a mean formation energy) in 6 of them, by at most 0.8 eV. The larger ones among them had had about 50 to 65 starts on PET-MAD, where later ones have 112."], "first_starts_that_became_something_else_on_PET-MAD": {"SiN(C(CH3)(NCH3))(CH3)* + H*": 9, "[CH3][N]1[SiH]2[N]([CH3])[C]12[CH3]*": 6, "cyclo[C(CH3)(NCH3)N(CH3)SiH]*": 2, "[CH3][N]1[Si]2[N]([CH3])[C]12[CH3]* + H*": 1, "others": 1}, "formation_energy_eV": {"reaction": "4 CH4(g) + 2 NH3(g) + SiH4(g) → SiHN(C(CH3)(NCH3))(CH3)* + 8 H2(g)", "rev-vdW-DF2": 2.4, "r²SCAN+rVV10": 2.95, "optB88-vdW": 2.28, "RPBE": 4.68, "range": "2.40 eV, 78% of their mean size (0.67 eV without RPBE)", "signs": "agree"}, "in_rev-vdW-DF2": {"bonded": "N to 1 Si; Si to 2 Ru and 1 Si", "bonds_to_the_slab_Å": {"N5–Si(s)": [1.9], "Si16–Ru(s)": [2.35, 2.44], "Si16–Si(s)": [2.81]}, "own_bonds_Å": {"C1–N5": 1.47, "N5–C6": 1.34, "C6–C7": 1.5, "C6–N11": 1.34, "N11–C12": 1.47, "N11–Si16": 1.86, "Si16–H17": 1.51}, "bader_charge_e": 0.03, "bader_charges_e": {"C1": 0.31, "N5": -1.36, "C6": 1.02, "C7": 0.01, "N11": -1.38, "C12": 0.31, "Si16": 1.53}, "work_function_eV": {"clean": 5.14, "with_it": 3.54}, "d_band_centre_of_the_bonded_atoms_when_clean_eV": -1.33, "largest_move_of_a_slab_atom_Å": 0.72, "poses_and_their_eV_above_it_on_the_structures_mesh": [["N to 1 Si; Si to 2 Ru and 1 Si", 0.0], ["N to 1 Ru; N to 1 Si; Si to 2 Ru and 1 Si", 0.09], ["N to 1 Ru and 1 Si; C to 1 Si; N to 1 Ru; Si to 2 Ru and 1 Si", 0.14], ["N to 1 Ru; Si to 2 Ru and 1 Si", 0.36], ["N to 1 Ru and 1 Si; C to 1 Si; N to 1 Ru; Si to 2 Ru and 1 Si", 0.45]], "structure_Å": "C1 0.00 0.00 3.19; H2 0.00 -1.02 2.79; H3 0.14 -0.06 4.27; H4 -0.99 0.44 2.96; N5 1.10 0.73 2.55; C6 1.66 1.76 3.21; C7 0.89 2.46 4.30; H8 0.84 3.53 4.06; H9 -0.13 2.09 4.38; H10 1.39 2.37 5.28; N11 2.86 2.26 2.86; C12 3.34 3.48 3.54; H13 4.36 3.69 3.18; H14 2.72 4.35 3.27; H15 3.37 3.36 4.63; Si16 4.19 1.46 1.84; H17 5.03 1.00 3.01; Si(s) 1.21 0.49 0.67; Si(s) 2.63 2.74 -0.12; Ru(s) 5.18 2.67 -0.04; Ru(s) 3.56 0.28 -0.09"}, "run_times": ["a search for a fragment's poses with the learned potential PET-MAD (81 atoms): 592 s on 16 vCPUs (Intel Xeon).", "relaxations with a learned potential, and not DFT (81 atoms): 25 s on one shared H100.", "rev-vdW-DF2 relaxation of a slab, 6 runs (64 to 81 atoms): 22 to 324 s each on 16 vCPUs (AMD EPYC, Intel Xeon).", "rev-vdW-DF2 single point on a slab, with a search for lower electronic states, 4 runs (64 to 81 atoms): 13 to 339 s each on 16 vCPUs (AMD EPYC, Intel Xeon).", "r²SCAN+rVV10 single point on a slab, with a search for lower electronic states, 2 runs (64 to 81 atoms): 79 to 163 s each on 16 vCPUs (AMD EPYC, Intel Xeon).", "optB88-vdW single point on a slab, with a search for lower electronic states, 2 runs (64 to 81 atoms): 22 to 40 s each on 16 vCPUs (AMD EPYC).", "RPBE single point on a slab, with a search for lower electronic states, 2 runs (64 to 81 atoms): 19 to 56 s each on 16 vCPUs (AMD EPYC).", "rev-vdW-DF2 force constants of an adsorbate by finite differences in the DFT code, 3 runs (81 atoms): 354 to 1,018 s each on 16 vCPUs (AMD EPYC, Intel Xeon)."]}